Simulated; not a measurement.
{"formula": "Cu2MgSiTe4", "space_group": "I-42m", "property": "relaxed structure and formation energy", "method": {"name": "r²SCAN+rVV10", "program": "dft", "known_error": "On compounds with a large volume per atom in our tests, it missed measured formation enthalpies by 0.06 eV per atom and volumes by 1.7% on average. Its competing phases and elements may have used one too. Put on one zero, their energies agreed within 0.13 meV per atom in nine of ten, but about one magnetic run in fifty ended in another state."}, "notes": ["A learned potential took the relaxation's first steps, and DFT finished it. No distortion of lower symmetry was looked for, except any that an order of spins or orbitals brings, so the crystal may be unstable against one.", "The values with spin–orbit coupling rest on a further run, with no atom moved. All the others leave it out.", "The hull is built from a list of measured and predicted phases of these elements, in the same method. Most of those were relaxed by a learned potential and then loosely by DFT, which in a few left the potential's cell as it was.", "In our tests the cohesive energies of 22 transition metals missed by 0.4 eV per atom on average, and a compound carries its elements' errors in proportion.", "The formation energy is relative to fcc Cu, hcp Mg, diamond Si and trigonal Te.", "Our list of phases has no other structure of this formula, so none was compared.", "r²SCAN+rVV10 puts Cu's and Ag's filled d levels too high, so such a compound's gap is typically 0.6 to 1.1 eV too narrow, and can close.", "With spin–orbit coupling a gap in r²SCAN+rVV10 is usually too narrow, so it needn't be nearer the real one than the gap without."], "values": {"formation_energy_eV_per_atom": -0.316, "energy_above_hull_meV_per_atom": 25, "cohesive_energy_eV_per_atom": 3.43, "band_gap_eV": 1.02, "gap_is_direct": false, "least_direct_gap_eV": 1.11, "density_g_per_cm3": 5.23, "volume_Å3_per_atom": 27.4, "magnetic_order": "none", "formation_energy_with_spin_orbit_eV_per_atom": -0.307, "band_gap_with_spin_orbit_eV": 0.87, "least_direct_gap_with_spin_orbit_eV": 0.95, "dimensions_of_bonding": 3, "is_polar": false, "nearest_neighbours_Å": {"Si–Te": 2.54, "Cu–Te": 2.56, "Mg–Te": 2.8}, "neighbours": {"Cu": "4 Te at 2.56 Å [CuTe₄ tetrahedron, angles 107 to 115°]", "Mg": "4 Te at 2.80 Å [MgTe₄ tetrahedron]", "Si": "4 Te at 2.54 Å [SiTe₄ tetrahedron, angles 104 to 112°]", "Te": "1 Si at 2.54 Å, 2 Cu at 2.56 Å and 1 Mg at 2.80 Å"}, "lowest_mixture_of_other_formulas": [{"formula": "Cu3SiTe4", "space_group": "I-42m", "share_of_atoms": 0.621, "formation_energy_eV_per_atom": -0.115, "structure_is_from": "Alexandria"}, {"formula": "MgTe", "space_group": "P6_3mc", "share_of_atoms": 0.25, "formation_energy_eV_per_atom": -1.029, "structure_is_from": "the Materials Project"}, {"formula": "Si2Te3", "space_group": "P1", "share_of_atoms": 0.108, "formation_energy_eV_per_atom": -0.097, "structure_is_from": "our own calculations"}, {"formula": "Cu4Si", "space_group": "P2_13", "share_of_atoms": 0.022, "formation_energy_eV_per_atom": -0.088, "structure_is_from": "our own calculations"}], "energy_above_that_mixture_meV_per_atom": 25}, "structure": {"cell": {"a": 6.11, "c": 11.741}, "sites": [["Cu", "4d", 0, 0.5, 0.25], ["Mg", "2a", 0, 0, 0], ["Si", "2b", 0, 0, 0.5], ["Te", "8i", 0.232, 0.232, 0.3667]], "relaxed_in": "r²SCAN+rVV10", "before_relaxation": {"source": "a calculated one, made by putting other elements into a structure from the Materials Project or the Crystallography Open Database and relaxing it with the learned potential PET-OMat", "space_group": "I-42m", "cell": {"a": 6.17, "c": 11.917}, "sites": [["Cu", "4d", 0, 0.5, 0.25], ["Mg", "2a", 0, 0, 0], ["Si", "2b", 0, 0, 0.5], ["Te", "8i", 0.2319, 0.2319, 0.3669]]}}, "notes_on_the_results": {"notes": ["Through its 4 Te, Cu shares corners with 4 Cu (Cu–Te–Cu 115°), 4 Mg and 4 Si. Through its 4 Te, Mg shares corners with 8 Cu and 4 Si. Through its 4 Te, Si shares corners with 8 Cu and 4 Mg.", "No moments survive from a start with parallel spins.", "The band gap is indirect, from Γ to the zone-boundary point k = (0.5, 0.5, 0). The least direct gap lies at Γ. Here k is in the reciprocal axes of the conventional cell."]}, "run_times": {"relaxation_and_ground_state": ["The learned potential PET-MAD, first guess at the structure, which DFT may not use (8 atoms): 14 s on 4 vCPUs (AMD EPYC).", "r²SCAN+rVV10 single point, 3 runs (8 atoms): from 5 s (32 k-points) to 15 s (200 k-points) on 4 vCPUs, summing to 31 s.", "r²SCAN+rVV10 relaxation (8 atoms, 75 k-points, 5 steps): 10 s on 4 vCPUs (Intel Xeon 6975P-C).", "r²SCAN+rVV10 single point with band energies, 2 runs (8 atoms, 75 k-points): 13 s (bands at 14 k-points) and 24 s (bands at 49 k-points) on 4 vCPUs (Intel Xeon).", "r²SCAN+rVV10+SOC single point with band energies, 2 runs (8 atoms, 32 k-points): 23 s (bands at 8 k-points) and 34 s (with a search for the band edges over many further k-points) on 4 vCPUs (Intel Xeon).", "Together these used 9.9 vCPU-minutes."]}}